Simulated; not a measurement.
{"formula": "LaTmS3", "space_group": "Pnma", "property": "electric field gradients and quadrupole couplings", "method": {"name": "r²SCAN", "program": "our DFT code", "known_error": "In our tests on 74 crystals, 83 quadrupole couplings of various elements lay typically 10% from the measured ones, and within 25% four times in five, though small ones can be far off."}, "notes": ["The gradients are for atoms at rest. Vzz is the tensor's principal value of largest size. A coupling is the size of eQVzz/h, for the isotope's tabulated quadrupole moment Q (Stone, IAEA, INDC(NDS)-0833, 2021). A site's number counts its element's sites in the structure's order.", "Any hyperfine field from the 4f moments of Tm is left out.", "The remaining notes are on the crystal's structure and ground state.", "Tm is calculated as trivalent, with its 4f electrons held in the core, so their moment and levels are left out. Its PAW file is pslibrary's, regenerated with an added f projector that was set by agreement with VASP.", "Tm's empty 4f level may really lie below the conduction band, and narrow the gap.", "The gap in r²SCAN is typically 20 to 30% too narrow, by our tests."], "caution": "Some of these results are doubtful; see the notes after them.", "values": {"sites": {"La1": {"Vzz_1e21_V_per_m2": 7.76, "asymmetry": 0.12, "Vzz_axis": "at 88° to its shortest bond (to S)", "isotope": "139La", "quadrupole_coupling_size_MHz": 38.6, "highest_NQR_line_MHz": 8.27}, "La2": {"Vzz_1e21_V_per_m2": 3.31, "asymmetry": 0.98, "isotope": "139La", "quadrupole_coupling_size_MHz": 16.5, "highest_NQR_line_MHz": 3.17}, "La3": {"Vzz_1e21_V_per_m2": -8.24, "asymmetry": 0.35, "Vzz_axis": "towards a neighbouring S", "isotope": "139La", "quadrupole_coupling_size_MHz": 41.1, "highest_NQR_line_MHz": 8.68}, "Tm1": {"Vzz_1e21_V_per_m2": null}, "Tm2": {"Vzz_1e21_V_per_m2": null}, "Tm3": {"Vzz_1e21_V_per_m2": null}, "S1": {"Vzz_1e21_V_per_m2": -2.55, "asymmetry": 0.23, "isotope": "33S", "quadrupole_coupling_size_MHz": 4.28, "highest_NQR_line_MHz": 2.16}, "S2": {"Vzz_1e21_V_per_m2": -2.43, "asymmetry": 0.93, "isotope": "33S", "quadrupole_coupling_size_MHz": 4.08, "highest_NQR_line_MHz": 2.32}, "S3": {"Vzz_1e21_V_per_m2": -2.7, "asymmetry": 0.59, "isotope": "33S", "quadrupole_coupling_size_MHz": 4.53, "highest_NQR_line_MHz": 2.39}, "S4": {"Vzz_1e21_V_per_m2": -3.57, "asymmetry": 0.48, "isotope": "33S", "quadrupole_coupling_size_MHz": 5.99, "highest_NQR_line_MHz": 3.11}, "S5": {"Vzz_1e21_V_per_m2": -1.99, "asymmetry": 0.92, "isotope": "33S", "quadrupole_coupling_size_MHz": 3.34, "highest_NQR_line_MHz": 1.89}, "S6": {"Vzz_1e21_V_per_m2": -3.12, "asymmetry": 0.06, "isotope": "33S", "quadrupole_coupling_size_MHz": 5.23, "highest_NQR_line_MHz": 2.62}, "S7": {"Vzz_1e21_V_per_m2": -2.99, "asymmetry": 0.54, "isotope": "33S", "quadrupole_coupling_size_MHz": 5.01, "highest_NQR_line_MHz": 2.63}, "S8": {"Vzz_1e21_V_per_m2": 2.41, "asymmetry": 0.22, "isotope": "33S", "quadrupole_coupling_size_MHz": 4.04, "highest_NQR_line_MHz": 2.03}, "S9": {"Vzz_1e21_V_per_m2": -2.55, "asymmetry": 0.73, "isotope": "33S", "quadrupole_coupling_size_MHz": 4.27, "highest_NQR_line_MHz": 2.32}}}, "structure": {"cell": {"a": 16.438, "b": 3.994, "c": 21.442}, "sites": [["La", "4c", 0.1573, 0.25, 0.2458], ["La", "4c", 0.1934, 0.25, 0.9202], ["La", "4c", 0.3295, 0.25, 0.0869], ["Tm", "4c", 0.0655, 0.25, 0.4205], ["Tm", "4c", 0.0953, 0.25, 0.7492], ["Tm", "4c", 0.4431, 0.25, 0.5687], ["S", "4c", 0.0422, 0.25, 0.5522], ["S", "4c", 0.1582, 0.25, 0.0624], ["S", "4c", 0.2082, 0.25, 0.4819], ["S", "4c", 0.2307, 0.25, 0.6786], ["S", "4c", 0.3242, 0.25, 0.3146], ["S", "4c", 0.3549, 0.25, 0.8516], ["S", "4c", 0.4415, 0.25, 0.4424], ["S", "4c", 0.4505, 0.25, 0.6921], ["S", "4c", 0.464, 0.25, 0.1825]], "relaxed_in": "r²SCAN", "starting_structure": "a measured one from the Crystallography Open Database"}, "ground_state": {"method": "r²SCAN", "program": "our DFT code", "energy_above_hull_meV_per_atom": 0, "magnetic_order_without_4f_moments": "none"}, "notes_on_the_results": {"notes": ["In 10²¹ V/m², Vzz comes out as −7.92 (asymmetry 0.69) at Tm1, +6.97 (asymmetry 0.43) at Tm2 and +6.25 (asymmetry 0.06) at Tm3. That isn't given as a value, since the 4f electrons are frozen as a round shell, which leaves out their own gradient.", "Where the asymmetry is near 1, Vzz's sign and axis say little."]}, "run_times": {"this_property": ["Our DFT code, r²SCAN single point with electric field gradients (60 atoms, 32 k-points): 57 s on 16 vCPUs (Intel Xeon)."]}}